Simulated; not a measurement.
{"formula": "Ge", "space_group": "Fd-3m", "property": "thermal expansion", "method": {"name": "the quasi-harmonic approximation to first order (Grüneisen's relation), by finite displacements in r²SCAN", "program": "The DFT code for the forces and stresses, with our own scripts for the phonons and their sums", "known_error": "In our test of r²SCAN on 31 insulators without moments, mostly simple and all bonded in three dimensions, the mean coefficient near 300 K was typically 9% from the measured one, and nine in ten were within 20%."}, "notes": ["The phonons are frozen waves at one special wavevector, in a supercell of 68 atoms, with the crystal pulled and pushed by up to 0.8%.", "The modes and the stiffness are kept as at 0 K, so above 300 K a real crystal's coefficient usually rises further than these do.", "The full quasi-harmonic approximation, which lets the crystal soften as it swells and here, as a simplification, takes each frequency as a straight line in the strain, tends to overshoot in insulators.", "In our test, a finer set of wavevectors typically moved the Grüneisen parameter of a group of modes by under 0.1, but by up to 0.4, and its mean frequency by up to 6%.", "The listed modes are at the volume of 0 K, and their Grüneisen parameters are for pressure from all sides. A single mode's is less sure than a group's, above all at a low frequency.", "Left out are defects, melting and other changes of phase, and any anharmonicity beyond the modes' shift with strain.", "A mean coefficient is over the directions, and at one temperature unless a range is named. The bulk moduli are Reuss's bound. Those at 0 and 300 K are the static lattice's at those temperatures' volumes, so they have only the softening that comes from swelling. The modes are grouped by frequency, and their Grüneisen parameters are weighted by heat capacity. Those, the thermal pressures and any compliances are at the volume of 0 K with zero-point motion, and the mean coefficient is the thermal pressure over three times the modulus there."], "structure": {"origin_choice": 2, "cell": {"a": 15.249}, "sites": [["Ge", "8a", 0.125, 0.125, 0.125], ["Ge", "32e", 0.2169, 0.2169, 0.2169], ["Ge", "96g", 0.0674, 0.0674, 0.3704]], "relaxed_in": "r²SCAN", "starting_structure": "a calculated one from the Materials Project"}, "values": {"mean_linear_expansion_at_300_K_1e-6_per_K": 6.5, "mean_linear_expansion_by_temperature_1e-6_per_K": {"100 K": 3.0, "200 K": 5.7, "300 K": 6.5, "400 K": 6.8, "500 K": 7.0, "700 K": 7.1, "1000 K": 7.2, "1300 K": 7.2}, "mean_linear_expansion_from_300_to_1000_K_1e-6_per_K": 7.0, "fully_quasi_harmonic_expansion_at_300_K_1e-6_per_K": 6.7, "mean_gruneisen_parameter_at_300_K": 0.81, "mean_frequency_by_third_of_the_modes_cm-1": {"lowest": 88, "middle": 201, "highest": 276}, "gruneisen_parameter_by_third_of_the_modes": {"lowest": 0.0, "middle": 1.2, "highest": 1.3}, "part_of_mean_expansion_by_third_of_the_modes_1e-6_per_K": {"lowest": 0.0, "middle": 3.3, "highest": 3.2}, "thermal_pressure_at_300_K_MPa_per_K": 1.2, "zero_point_swelling_percent_of_volume": 0.37, "volume_at_300_K_Å3_per_atom": 26.26, "density_at_300_K_g_per_cm3": 4.59, "static_bulk_modulus_GPa": 62, "bulk_modulus_at_0_K_GPa": 61, "bulk_modulus_at_300_K_GPa": 60, "heat_capacity_at_constant_pressure_at_300_K_J_per_K_mol_atoms": 23.2, "specific_heat_at_300_K_J_per_g_K": 0.319, "calculated_wavevectors": [{"at": "X", "modes_as_cm-1_and_gruneisen_parameter": [[55, -0.1], [55, -0.1], [61, 0.2], [61, 0.2], [73, 0.1], [73, 0.1], [75, 0.2], [75, 0.2], [78, 0.0], [78, 0.0], [80, 0.1], [80, 0.1], [88, -0.2], [88, -0.2], [91, -0.2], [91, -0.2], [95, 0.2], [95, 0.2], [97, 0.0], [97, 0.0], [97, 0.0], [97, 0.0], [98, 0.0], [98, 0.0], [100, -0.1], [100, -0.1], [100, -0.1], [100, -0.1], [103, 0.0], [103, 0.0], [103, 0.2], [103, 0.2], [104, -0.1], [104, -0.1], [107, 1.0], [107, 1.0], [134, 1.1], [134, 1.1], [142, 1.2], [142, 1.2], [187, 1.17], [187, 1.17], [190, 1.22], [190, 1.22], [190, 1.1], [190, 1.1], [194, 1.15], [194, 1.15], [203, 1.16], [203, 1.16], [211, 1.01], [211, 1.01], [215, 1.07], [215, 1.07], [217, 1.15], [217, 1.15], [230, 1.38], [230, 1.38], [233, 1.44], [233, 1.44], [234, 1.37], [234, 1.37], [240, 1.42], [240, 1.42], [243, 1.59], [243, 1.59], [252, 1.38], [252, 1.38], [263, 1.24], [263, 1.24], [264, 1.28], [264, 1.28], [268, 1.28], [268, 1.28], [269, 1.28], [269, 1.28], [269, 1.2], [269, 1.2], [270, 1.2], [270, 1.2], [273, 1.19], [273, 1.19], [273, 1.19], [273, 1.19], [278, 1.35], [278, 1.35], [279, 1.25], [279, 1.25], [280, 1.2], [280, 1.2], [280, 1.35], [280, 1.35], [281, 1.23], [281, 1.23], [283, 1.6], [283, 1.6], [284, 1.11], [284, 1.11], [285, 1.58], [285, 1.58], [286, 1.22], [286, 1.22]]}]}, "measured": ["Measured on Ge (diamond, Fd-3m): Grüneisen parameter 0.77.", "Measured on Ge (phase not stated): bulk modulus 77 GPa (powder, from equation-of-state fit, energy-dispersive X-ray diffraction).", "Measured on Ge (diamond, Fd-3m): bulk modulus 76 GPa.", "Measured on Ge (diamond, Fd-3m): density 5.32 g/cm³ (298 K).", "Measured on Ge (phase not stated): density 5.33 g/cm³ (77 K).", "Measured on Ge (diamond cubic, Fd-3m): density 5.35 g/cm³ (given as specific gravity).", "Measured on Ge (diamond, Fd-3m): heat capacity 23.2 J/(mol K) (300 K).", "Measured on Ge (diamond cubic, Fd-3m): heat capacity 23.3 J/(mol K) (300 K).", "Measured on Ge (diamond cubic, Fd-3m): heat capacity 24 J/(mol K).", "Measured on Ge (diamond cubic, Fd-3m): linear thermal expansion coefficient 6 10⁻⁶/K (300 K).", "Measured on Ge (cubic, Fd-3m): linear thermal expansion coefficient 6.1 10⁻⁶/K.", "Measured on Ge (cubic, Fd-3m): linear thermal expansion coefficient 5.7 10⁻⁶/K.", "Measured on Ge (P43212): volume 20.45 Å³/atom (diffraction)."], "ground_state": {"method": "r²SCAN", "program": "dft", "energy_above_hull_meV_per_atom": 45, "magnetic_order": "none"}, "notes_on_the_results": {"notes": ["The wavevectors were chosen by the learned potentials PET-OMAD and PET-MAD, which give 6.7 and 8.0 × 10⁻⁶/K for the mean coefficient, on structures that the potentials relaxed and DFT didn't. In our tests on smaller cells such a set typically missed a denser one's mean coefficient by 1%, and one time in ten by 4%.", "Modes with a negative Grüneisen parameter cancel 2% of what the rest adds to the mean coefficient.", "In DFT the crystal has no imaginary mode at the wavevectors that were calculated for these numbers, near the volume that zero-point motion gives it. It is stable throughout the zone in the learned potentials PET-OMAD, PET-MAD and PET-OMat, on structures that the potentials relaxed and DFT didn't.", "A separate calculation of its harmonic spectrum, by frozen waves, found no imaginary mode at its own wavevectors.", "The remaining notes are on the crystal's structure and ground state.", "Another structure of this formula, a measured one (COD 9011999) in space group Fd-3m too but with its atoms arranged differently, lies 44 meV per atom below the crystal.", "At its size, the gap in r²SCAN is typically 20 to 40% too narrow, by our tests, and can be under half the real one."]}, "run_times": {"this_property": ["The learned potential PET-OMAD, relaxation, and quasi-harmonic phonons in supercells (34-atom unit cell): 43 s on 16 vCPUs (Intel Xeon).", "The learned potential PET-MAD, relaxation, and quasi-harmonic phonons in supercells (34-atom unit cell): 56 s on 16 vCPUs (AMD EPYC).", "The learned potential PET-OMat, relaxation, and quasi-harmonic phonons in supercells (34-atom unit cell): 46 s on 16 vCPUs (Intel Xeon).", "r²SCAN single point, 12 runs (34 atoms, 3×3×3 k-mesh): 21 to 39 s each on 4 vCPUs (AMD EPYC), summing to 5.5 min.", "r²SCAN single point, 16 runs (68 atoms, 18 k-points): 78 s to 2.1 min each on 16 vCPUs (AMD EPYC), summing to 25 min.", "Together these used 7.7 vCPU-hours."]}}